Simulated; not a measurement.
{"formula": "SrGaGe", "space_group": "P6_3/mmc", "property": "orbital make-up of the electronic states", "method": {"name": "r²SCAN, with Löwdin's projections of the states", "program": "our DFT code", "known_error": "In our tests on 61 crystals, our DFT code and VASP agreed within 0.05 eV on a centre and 1 point on a share nine times in ten, but another choice of orbitals often changes a share by 10 to 60% of itself, and typically moves a centre by 0.1 eV, or by 0.3 for an early metal's d and 0.7 for a metal's p."}, "notes": ["Our DFT code projects the states on free atoms' orbitals, made orthogonal by Löwdin's method, and our own script averages over energy, so counts and shares are approximate.", "A shell's centre is the mean energy of the middle 80% of its filled states, over all its element's atoms, and its marks are the means around their 10% and 90% points. Its count includes its share of the bonds, so a formally empty shell has one too.", "Energies are from the Fermi level, and states are counted down to −17 eV. A shell may have gaps between its marks, so its centre is a mean and needn't be a level. Weight in a distant band can pull a mark far out, and the centre too.", "Densities of states are of both spins, and are converged to about 5%, except beside narrow peaks and in dips. Those at the Fermi level are averaged over about 0.1 eV, so beside a steep edge they take in its tail.", "The rest of the states lies in shells that aren't named, such as most elements' outer s, or in no orbital, as between the atoms. Most metals' empty p shells aren't projected on, so their neighbours' counts and shares take in part of that weight.", "The empty d shell of Sr is projected on for the shares, and not for the counts.", "The d shell of Sr is wide enough to take in part of the neighbours' states, so its weight at the Fermi level can be too high."], "caution": "The crystal's structure or ground state is in some doubt; see the notes after the results.", "values": {"filled_shells": {"Ga 4s": {"electrons_per_atom": 1.2, "centre_eV": -6.87, "lower_mark_eV": -10.2, "upper_mark_eV": -3.2}, "Ga 4p": {"electrons_per_atom": 2.4, "centre_eV": -3.12, "lower_mark_eV": -8.9, "upper_mark_eV": -0.8}, "Ge 4s": {"electrons_per_atom": 1.4, "centre_eV": -8.89, "lower_mark_eV": -10.4, "upper_mark_eV": -4.5}, "Ge 4p": {"electrons_per_atom": 3.3, "centre_eV": -2.83, "lower_mark_eV": -6.4, "upper_mark_eV": -1.1}}, "states_at_the_fermi_level_per_eV_per_atom": 0.33, "mean_states_per_eV_per_atom_in_ranges_from_the_fermi_level": {"−1.5 to 0 eV": 0.28, "−0.3 to 0 eV": 0.36, "0 to 0.3 eV": 0.3, "0 to 1.5 eV": 0.34}, "shares_at_the_fermi_level_percent": {"Sr 4d": 44, "Ga 4p": 25, "Ge 4p": 20, "Ga 4s": 3, "Ge 4s": 1, "the rest": 6}, "states_at_the_fermi_level_per_eV_per_atom_of_its_element": {"Sr 4d": 0.44, "Ga 4s": 0.032, "Ga 4p": 0.25, "Ge 4s": 0.009, "Ge 4p": 0.2}}, "structure": {"cell": {"a": 4.256, "c": 19.039}, "sites": [["Sr", "2a", 0, 0, 0], ["Sr", "2b", 0, 0, 0.25], ["Ga", "4f", "1/3", "2/3", 0.1437], ["Ge", "4f", "1/3", "2/3", 0.6122]], "relaxed_in": "r²SCAN", "starting_structure": "a calculated one from the Materials Project"}, "ground_state": {"method": "r²SCAN", "program": "our DFT code", "energy_above_hull_meV_per_atom": 0, "magnetic_order": "none"}, "notes_on_the_results": {"notes": ["Within 1.5 eV of the Fermi level the density of states, per eV and atom and averaged over about 0.1 eV, is highest (0.44) at +1.15 eV. Within 1.5 eV of the Fermi level it is lowest (0.16) at −0.45 eV.", "The remaining notes are on the crystal's structure and ground state.", "Learned potentials relaxed some other structures of this formula and put them higher, and DFT didn't calculate them, so one may still be lower."]}, "run_times": {"this_property": ["Our DFT code, r²SCAN single point with density of states, 2 runs (12 atoms, 300 k-points, 1,296-point k-mesh for the density of states): 22 to 23 s each on 16 vCPUs (AMD EPYC).", "Of these, the runs added for the analysis of the shells (methods run: r²SCAN) used 6.1 vCPU-minutes.", "Of these, the runs added for the analysis of the Fermi level (methods run: r²SCAN) used 5.9 vCPU-minutes.", "A calculation may also rest on runs that weren't added for it."]}}